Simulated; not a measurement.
{"formula": "Pb2O3", "space_group": "Cmcm", "property": "lattice thermal conductivity", "of": {"temperature_K": 600}, "method": {"name": "the phonons' Boltzmann equation with three-phonon, four-phonon and isotope scattering, and wave-like tunnelling between branches, on forces from r²SCAN+rVV10", "program": "The DFT code, phono3py 4.13 and FourPhonon 1.3, with our own scripts for the force constants", "known_error": "In our tests near 300 K, some in PBEsol, crystals that were too anharmonic for this method or had imaginary modes came out at 0.3 to 4 times the measured value."}, "notes": ["An element's sites are numbered in the order in which the structure lists them.", "Wavevectors q are in the reciprocal axes of the conventional cell. After ≡ comes the shortest equivalent one.", "The vibrations are calculated without spin–orbit coupling, which can shift them with such heavy atoms.", "The remaining notes are on the crystal's structure and ground state.", "The gap in r²SCAN+rVV10 is typically 20 to 30% too narrow, by our tests."], "caution": "Some of these results are doubtful; see the notes after them.", "structure": {"cell": {"a": 3.341, "b": 11.045, "c": 8.15}, "sites": [["Pb", "4a", 0, 0, 0], ["Pb", "4c", 0, 0.2707, 0.25], ["O", "4c", 0, 0.9247, 0.25], ["O", "8f", 0, 0.3729, 0.5358]], "relaxed_in": "r²SCAN+rVV10", "starting_structure": "a calculated one from the Alexandria database"}, "values": {"conductivity_W_per_m_K": null}, "ground_state": {"method": "r²SCAN+rVV10", "program": "dft", "energy_above_hull_meV_per_atom": 16, "magnetic_order": "none"}, "notes_on_the_results": {"notes": ["The conductivity isn't settled, since at 600 K the calculated widths of its phonons are on average 18.1% of their frequencies, counting none as over 100%, and we trust this perturbation theory only up to 8%. Without four-phonon scattering, whose calculated rates are unsure once they are so high, the mean width would be 11.2%. The fitted force constants give no imaginary phonon.", "The solution itself came to 1.56 W/(m K), as a mean over directions. That and the figures below may be far off, and count as no values. In our tests, crystals that were too anharmonic mostly came out at 0.4 to 0.9 times their measured conductivities, but CuI at 4 times. The force constants were fitted to the forces in 128 randomly displaced supercells, with Born charges found by perturbation theory with r²SCAN.", "By direction, the solution came to 2.27 W/(m K) along a, 0.87 along b and 1.53 along c.", "The heat capacity is 2.65 MJ/(m³ K). In displacements as large as classical thermal motion's, the cubic forces are 24% of the harmonic ones. The strongest bonds set that figure, which says little of a loosely held atom. Over all the modes, most of which carry little heat, the phonons' widths are on average 18.1% of their frequencies, and would be 11.2% without four-phonon scattering. Four-phonon collisions make 25% of the scattering of those that carry the heat.", "Half of the heat is carried by phonons below 78 cm⁻¹, and nine tenths below 344, in a spectrum that reaches 559. Half is carried by free paths of over 2.6 nm, in modes that hold 3.0% of the heat capacity. Half is carried by phonons that are faster than 2.2 km/s, and half by those that live longer than 1.0 ps. These medians follow whichever modes still carry the heat, so more scattering can raise them. Those figures are of the mean over directions. In the worst one, half of the heat is carried by modes that hold 0.17% of the heat capacity, and the carriers' velocities have a median component that way of 1.6 km/s, and their lifetimes a median of 5.1 ps. In the best, those are 2.0%, 2.6 km/s and 0.95 ps.", "By frequency, in steps of 50 cm⁻¹ from zero, the shares of the heat are 43, 17, 18, 6, 1, 2, 3, 3 and 4%, with 3% above 450. By branch, counted from the lowest at each wavevector, the first 6 carry 14, 12, 17, 3, 3 and 2%, and the other 24 together 49%.", "These are the 8 modes with the largest shares of the heat on this mesh of 1,050 wavevectors, each with its number of equivalent wavevectors, its frequency, speed and lifetime, and their joint share: branch 1 at q = (0, 0, 1/7), ×2, 11 cm⁻¹, 1.9 km/s, 120 ps, 3.2%; branch 3 at q = (1/15, 0, 0), ×2, 31 cm⁻¹, 4.4 km/s, 15 ps, 2.7%; branch 3 at q = (1/15, 0, 1/7), ×4, 35 cm⁻¹, 4.0 km/s, 11 ps, 2.6%; branch 3 at q = (1/15, 1/5, 0), ×4, 32 cm⁻¹, 4.0 km/s, 9.5 ps, 2.3%; branch 2 at q = (1/15, 1/5, 0), ×4, 19 cm⁻¹, 2.4 km/s, 21 ps, 1.9%; branch 3 at q = (0, 0, 1/7), ×2, 21 cm⁻¹, 3.5 km/s, 18 ps, 1.8%; branch 3 at q = (0, 1/5, 0), ×2, 20 cm⁻¹, 3.1 km/s, 18 ps, 1.5%; branch 3 at q = (1/15, 1/5, 1/7), ×8, 36 cm⁻¹, 3.2 km/s, 5.3 ps, 1.5%. The modes nearest Γ also stand for the longer waves that the mesh misses, so their shares, and those of the lowest frequencies, depend on the mesh. The four-phonon rates are sampled at random, so the lifetime and share of a mode that is scattered mostly that way can be far off.", "It would be 31% higher without four-phonon scattering, the same with one isotope of each element, and 1% higher by relaxation times. Tunnelling between modes gives 29% of it, or 0.46 W/(m K), which is left out of the shares of the heat above. Our own correction for the longest sound waves, which phono3py's mesh samples poorly, gives 7% of the conductivity. In grains of 100 nm, whose walls scatter every phonon, it is 1.41 W/(m K), or 90% as much. Of the heat in those grains, tunnelling aside, half is carried below 93 cm⁻¹ and nine tenths below 370, and the lowest three branches carry 36%. With the bulk crystal's tunnelling, the conductivity within such a grain is 2.08 W/(m K) along a, 0.80 along b and 1.36 along c. Tunnelling isn't calculated again for the mean values without four-phonon scattering, with one isotope of each element and in grains, but is held at 0.46 W/(m K).", "By the fitted force constants, the lowest optical mode at Γ is 45 cm⁻¹, moving the atoms mostly along a, with 99% of its kinetic energy on Pb (99% on Pb2); and the lowest mode of the waves that double the cell, at the zone-boundary point q = (1, 0, 0) ≡ (0, 1, 0), is 20 cm⁻¹, moving the atoms mostly along a, with 94% of its kinetic energy on Pb (63% on Pb2 and 32% on Pb1). Under 40 cm⁻¹ the fit can be off by tens of cm⁻¹, and can hide a weak instability.", "At 600 K its phonons are strongly damped. Heat then also shifts their frequencies, which is left out, and can change the value by a third or more.", "A separate calculation of its harmonic spectrum, by frozen waves, found no imaginary mode at its own wavevectors.", "The remaining notes are on the crystal's structure and ground state.", "The crystal lies 16 meV per atom above another structure of this formula, one from the Materials Project in space group P2_1/c."]}, "run_times": {"this_property": ["Drawing of randomly displaced supercells: 2 s on 4 vCPUs (AMD EPYC).", "r²SCAN+rVV10 single point, 108 runs: from 6 s (40 atoms, 12 k-points) to 20 s (50 atoms, 15 k-points) on 16 vCPUs (AMD EPYC), summing to 22 min.", "r²SCAN+rVV10 single point, 24 runs (30 atoms): from 16 s (10 k-points) to 21 s (12 k-points) on 4 vCPUs (AMD EPYC), summing to 7.3 min.", "r²SCAN DFPT permittivity and Born charges with their ground state (10 atoms, 162 k-points, further k-points of its own for the field's response): 15 s on 16 vCPUs (AMD EPYC).", "phono3py and FourPhonon, phonon Boltzmann transport with three-phonon scattering and randomly sampled four-phonon processes, after a fit of force constants to given forces (10 atoms, 1,050 three-phonon q-points): 3.1 min on 16 vCPUs (Intel Xeon).", "Together these used 7.4 vCPU-hours."]}}